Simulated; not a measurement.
{"formula": "ScZrFeRu", "space_group": "F-43m", "property": "a calculation that gave no result", "of": {"calculation": "the spins' linear response", "settings": {"transition": "Curie", "functional": "r2SCAN"}}, "method": {"name": "the spins' linear response, for the crystal as relaxed in r²SCAN", "program": "dft"}, "notes": ["The remaining notes are on the crystal's structure and ground state.", "r²SCAN puts the magnetic metals Cr, Fe and Co too low in energy beside many of their compounds, so one that has been made can seem unstable, most of all where that element is among its competing phases."], "caution": "The crystal's structure or ground state is in some doubt; see the notes after the results.", "structure": {"cell": {"a": 6.359}, "sites": [["Sc", "4a", 0, 0, 0], ["Zr", "4b", 0.5, 0.5, 0.5], ["Fe", "4c", 0.25, 0.25, 0.25], ["Ru", "4d", 0.75, 0.75, 0.75]], "relaxed_in": "r²SCAN", "starting_structure": "a calculated one from the Alexandria database"}, "ground_state": {"method": "r²SCAN", "program": "dft", "energy_above_hull_meV_per_atom": 158, "magnetic_order": "ferromagnetic", "kind_of_order_is_decided_in_this_method": false}, "notes_on_the_results": {"notes": ["The calculation in r²SCAN gave no ordering temperature. In this calculation the moments die, so there is nothing to couple.", "The remaining notes are on the crystal's structure and ground state.", "The magnetic order is undecided, since the lowest states are too close to rank with confidence. DFT often gives a metal weak moments that the real one lacks, so this one's may not be real."]}, "run_times": {"this_calculation": ["r²SCAN single point (4 atoms, 6×6×6 k-mesh, spin-polarised, light settings): 8 s on 4 vCPUs (Intel Xeon)."]}}